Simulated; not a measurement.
{"step": "CoH* → Co* + H*", "face": "CoAl(110)", "about": "Part of a network of reactions for the thermal atomic layer deposition of CoAl on itself. The slab was cut from the crystal at rev-vdW-DF2's lattice (a = 2.839 Å), and is 6.2 Å thick, with its lowest 50% of atoms held and Al and Co outermost. It's the face that NiAl and RhAl have lowest in rev-vdW-DF2, and its surface energy is 5% above that of CoAl's own lowest, (210), at the middle of the film's range of chemical potentials. In rev-vdW-DF2's tests of this slab with Cl, CO and an adatom, a finer k-mesh than the energies' moved an energy of adsorption by up to 0.02 eV (0.8%), a wider cell (where the site was the same) by 0.006 eV (0.3%), and more held layers by 0.04 eV (1.9%), where the percentages are of those energies' mean size. The clean slab has no moment in rev-vdW-DF2, but r²SCAN+rVV10 has a magnetic state that is 41 meV an atom lower, which isn't used.", "method": "Plane-wave PAW DFT in our DFT code. rev-vdW-DF2 made the structures and vibrations, from starts that learned potentials proposed, and r²SCAN+rVV10, optB88-vdW and RPBE are single points on those structures. optB88-vdW is close kin to rev-vdW-DF2, so their agreement shows little, and RPBE has no dispersion, so it binds large fragments too weakly. A star marks what is adsorbed. Each fragment is alone in its cell on a clean face, where a film that grows is crowded and rough. Energies are electronic, with no zero-point energy unless they say so. The slab is Al32Co32, with its lowest 32 atoms held, in a cell of 0.91 nm² by 22.5 Å, with a dipole correction. Its k-mesh is 2×2 shifted for structures and 3×3 shifted for energies, which are extrapolated from a Gaussian smearing of 0.2 eV. Each energy had a search for lower electronic states. rev-vdW-DF2's also tested for a magnet, and the other methods have spin only where it found one. Wavenumbers are with the slab held still, so by the reduced mass the stretch of a bond to one of its atoms is too low, by up to about half where that atom is much the lighter. Reactants and products are each at their lowest found, and apart, from runs that aren't among those timed here. Atoms count as bonded within 1.22 times the sum of their covalent radii plus 0.1 Å, and hollows of different stacking aren't told apart.", "search": "The learned potential PET-MAD began 18 scans and 40 guesses with the bonds half made, and refined the lowest, which it also tried at 24 other places. Another learned potential climbed from 32 copies of the lowest tops. DFT tried 3 of the lowest paths, and a lower one may exist. Moves between sites and conformers are taken to be faster than the step. One calculator jumped between all these structures, which is the likely cause of any warning on its trajectory's energy.", "known_errors": ["Against 15 barriers of small molecules on Ru, Rh, Ir and NiAl, derived from measurements (three are those of functionals that match molecular beams, one of them RPBE), the mean absolute error was 0.41 eV (46% of the mean size) in rev-vdW-DF2, 0.50 (55%) in r²SCAN+rVV10, 0.35 (39%) in optB88-vdW and 0.16 (18%) in RPBE. On average rev-vdW-DF2 put the 7 from the gas 0.56 eV (77%) too low, the 5 splittings on the surface 0.29 eV (31%) too low and the 3 recombinations 0.28 eV (22%) too high. In rev-vdW-DF2, 29 differences between them of over 0.2 eV (0.87 on average) were 58% off, and 86% had the right sign. So rev-vdW-DF2 missed our pass mark (0.2 eV and 25%, with differences under 50% off and 85% right in sign). RPBE met it. Trends between faces are barely tested. No measured case had a halogen, a precursor or a large ligand, or was on Mo or a silicide.", "In all 26 whole reactions that were checked against tabulated enthalpies (of metal halides, carbonyls and RuO₄), all four methods put the way from the gaseous precursor to the film too far uphill, by a mean 1.6 to 1.9 eV a molecule (47% to 57% of the mean size). Their spread doesn't show this error, and how it's shared among the steps is unknown.", "A random 162 steps were searched again on PET-MAD alone, about three times as hard and from another seed. In rev-vdW-DF2 its top was over 0.1 eV lower (about 14% of a typical barrier) in 24, and that much higher in 11. Only 10 of the lower ones were converged saddles that lead to the products, and those were at most 0.5 eV lower.", "As a test of the program alone, VASP made r²SCAN+rVV10 single points on the same structures for 1099 steps of smaller fragments without spin. Its barriers differed from our DFT code's by a mean 0.004 eV (0.6% of their mean size), and by at most 0.03."], "outcome": "The top is a saddle that was converged on DFT's forces, with a negative curvature along its mode. DFT relaxations from its two sides gave the structures before and after it. Those could stop at 0.05 eV/Å, so either may be a shelf and no true minimum.", "top_above_the_reactants_eV": {"rev-vdW-DF2": 0.03, "r²SCAN+rVV10": 0.04, "optB88-vdW": 0.03, "RPBE": 0.01, "range": "0.03 eV, of values near zero (0.01 eV without RPBE)"}, "reaction_energy_eV": {"rev-vdW-DF2": -0.4, "optB88-vdW": -0.38, "RPBE": -0.46, "signs": "agree"}, "rates": {"about": "By transition-state theory, at kT/h over the highest in free energy of the top and the two sides, with no tunnelling, diffusion or count of equivalent paths. Where two fragments meet, a constant is per site, and is to be multiplied by both coverages. The adsorbate's atoms vibrate harmonically on a rigid slab, with imaginary modes and those under 50 cm⁻¹ raised to that, which understates the entropy of what is loosely bound.", "°C": [200, 300, 400], "forward": "In every method its free energy only falls, so it's at the theory's ceiling of kT/h, about 1e13 per s.", "backward": {"rev-vdW-DF2_zero_point_change_to_the_top_eV": -0.04, "rev-vdW-DF2_prefactor_over_the_top_at_300_°C_per_s": "1.6e+13", "log10_rate_constant_per_s": {"rev-vdW-DF2": [8.6, 9.5, 10.1], "r²SCAN+rVV10": [9.2, 9.9, 10.5], "optB88-vdW": [8.9, 9.7, 10.3], "RPBE": [8.0, 9.0, 9.7], "range": [1.2, 0.9, 0.8], "range_without_RPBE": [0.6, 0.4, 0.4]}}}, "in_rev-vdW-DF2": {"apart": {"CoH*": "Co to 2 Al and 2 Co; H to 1 Co", "Co*": "Co to 2 Al and 2 Co", "H*": "H to 2 Co"}, "along_the_path": {"before": {"eV_against_the_top_on_the_structures_mesh": -0.04, "parting_Co1–H2_Å": 1.8, "bonded": "Co to 2 Al and 2 Co; H to 1 Co"}, "top": {"eV_against_the_top_on_the_structures_mesh": 0.0, "parting_Co1–H2_Å": 2.21, "bonded": "Co to 2 Al and 2 Co; H to 1 Co"}, "after": {"eV_against_the_top_on_the_structures_mesh": -0.27, "parting_Co1–H2_Å": 3.02, "bonded": "Co to 2 Al and 2 Co; H to 2 Co"}}, "at_the_top": {"bonds_to_the_slab_Å": {"Co1–Co(s)": [2.2, 2.23], "Co1–Al(s)": [2.49, 2.49], "H2–Co(s)": [1.53]}, "bader_charge_e": -0.69, "bader_charges_e": {"Co1": -0.45, "H2": -0.24}, "work_function_eV": {"clean": 5.0, "with_it": 4.65}, "d_band_centre_of_the_bonded_atoms_when_clean_eV": -0.72, "moment_of_the_cell_μB": 3.29, "largest_move_of_a_slab_atom_Å": 0.22, "wavenumbers_cm-1": "426i 117 138 172 202 1736", "structure_Å": "Co1 0.00 0.00 1.40; H2 1.17 1.88 1.30; Al(s) -1.66 1.18 -0.03; Al(s) 1.68 -1.17 -0.02; Co(s) 0.95 1.33 -0.11; Co(s) -0.90 -1.28 -0.14"}}, "doubts": ["Some of these results are doubtful; see the notes after them."], "notes_on_the_results": {"doubts": ["CoH* has a moment, but r²SCAN+rVV10 would make the whole slab a magnet. So that method ran without spin, and its energy includes rev-vdW-DF2's change with spin, of -0.49 eV.", "CoH* has a moment in RPBE that differs from rev-vdW-DF2's by over 2 μB, so that energy may include the slab's own magnetism.", "Co* has a moment, but r²SCAN+rVV10 would make the whole slab a magnet. So that method ran without spin, and its energy includes rev-vdW-DF2's change with spin, of -0.68 eV.", "Co* has a moment in RPBE that differs from rev-vdW-DF2's by over 2 μB, so that energy may include the slab's own magnetism.", "Co* had the program's warning on its electronic state: unconfirmed state.", "The top has a moment, but r²SCAN+rVV10 would make the whole slab a magnet. So that method ran without spin, and its energy includes rev-vdW-DF2's change with spin, of -0.51 eV."]}, "run_times": ["a search for a fragment's poses with the learned potential PET-MAD (66 atoms): 133 s on 16 vCPUs (Intel Xeon).", "a search for a step's saddles with the learned potential PET-MAD (66 atoms): 548 s on 16 vCPUs (Intel Xeon).", "rev-vdW-DF2 search for a saddle and its ends in our DFT code, with the learned potential PET-MAD choosing the steps, 2 runs (66 atoms): 805 to 1,298 s each on 16 vCPUs (AMD EPYC, Intel Xeon).", "rev-vdW-DF2 relaxation of a slab in our DFT code (64 atoms): 17 s on 16 vCPUs (AMD EPYC).", "rev-vdW-DF2 single point on a slab in our DFT code, with a search for lower electronic states, 4 runs (64 to 66 atoms): 11 to 245 s each on 16 vCPUs (AMD EPYC).", "r²SCAN+rVV10 single point on a slab in our DFT code, with a search for lower electronic states, 2 runs (64 to 66 atoms): 62 to 98 s each on 16 vCPUs (AMD EPYC).", "optB88-vdW single point on a slab in our DFT code, with a search for lower electronic states, 2 runs (64 to 66 atoms): 23 to 320 s each on 16 vCPUs (AMD EPYC).", "RPBE single point on a slab in our DFT code, with a search for lower electronic states, 2 runs (64 to 66 atoms): 15 to 727 s each on 16 vCPUs (AMD EPYC, Intel Xeon).", "searches for saddles and their ends with a learned potential, and not DFT (66 atoms): 4 s on one shared H100.", "rev-vdW-DF2 force constants of an adsorbate by finite differences in our DFT code (66 atoms): 684 s on 16 vCPUs (Intel Xeon)."]}